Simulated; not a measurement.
{"formula": "MgGa5O8", "space_group": "F-43m", "property": "surface energy and work function", "of": {"face": "(1 1 1)", "terminations": ["half a plane of Ga, with Mg at 0.58 Å beneath it as cut", "half a plane of Ga, with Ga at 0.63 Å and 3 O at 1.29 Å beneath it as cut"]}, "method": {"name": "r²SCAN on a slab", "program": "dft", "known_error": "In our r²SCAN tests, work functions were 0.2 eV too low on average and up to 0.7 (37 faces of 16 crystals), and five elements' mean surface energies within 21% of measurement; compounds' are untested."}, "notes": ["The surface stress is rough: in our test on one face of a metal, it went from 0.8 to 1.9 N/m with the mesh and the thickness.", "The cut leaves half of one plane on each side, and a face that ends in a whole plane can have very different values.", "The cut breaks 13.0 Ga–O (1.98 to 2.03 Å) and 3.3 Mg–O (1.99 Å) bonds per nm², for the two new faces together.", "The slab's two sides differ, so its energy and stress are their means, and any pair of numbers is in the order of the terminations.", "The slab is bare and stoichiometric. A learned potential (PET-OMat) chose its cut and starting positions, from which r²SCAN relaxed it, with its middle held. A reconstruction may have been missed, and no other thickness was tried."], "caution": "Some of these results are doubtful; see the notes after them.", "values": {"mean_surface_energy_J_per_m2": null, "work_function_eV": [3.39, 5.03], "mean_tensile_surface_stress_averaged_over_directions_N_per_m": 2.8, "outer_atoms_move_out_from_slab_middle_A": [{"Ga": 0.12}, {"Ga": 0.17}]}, "structure": {"cell": {"a": 8.416}, "sites": [["Mg", "4a", 0, 0, 0], ["Ga", "4c", 0.25, 0.25, 0.25], ["Ga", "16e", 0.6265, 0.6265, 0.6265], ["O", "16e", 0.386, 0.386, 0.386], ["O", "16e", 0.8632, 0.8632, 0.8632]], "relaxed_in": "r²SCAN", "starting_structure": "a calculated one from the Alexandria database", "slab": {"atoms": 84, "thickness_A": 14.6, "surface_cell": {"a": 5.95, "b": 10.31, "gamma": 90.0}}}, "ground_state": {"method": "r²SCAN", "program": "dft", "energy_above_hull_meV_per_atom": 117, "magnetic_order": "none"}, "notes_on_the_results": {"notes": ["Relaxed in a learned potential, the crystal would itself distort in this face's cell. That may have lowered the surface energy by up to 0.04 J/m², so it isn't given as a value. The slab's free planes may have distorted too, so its other values are less sure.", "The atoms of so soft a crystal can stay where the learned potential left them, with forces under the limit, so the outer atoms' moves are unsure.", "Another cut of this face gives 0.32 J/m², as the mean of its two sides.", "The remaining notes are on the crystal's structure and ground state.", "The ground state's Fermi level lies about 2.5 eV above a gap of about 2.8 eV, with 1 electron between them for every 14 atoms, and about 0.7 eV below a gap of about 0.4 eV, with 1 hole between them for every 14 atoms."]}, "run_times": {"this_property": ["The learned potential PET-OMat, first guess at the structure, which DFT may not use (14 atoms): 9 s on 4 vCPUs (Intel Xeon).", "The learned potential PET-OMat, screening and relaxations of candidate slabs, 4 runs (at most 112 atoms): from 2.3 min (1 face) to 8.0 min (8 faces) on 16 vCPUs, summing to 16 min.", "r²SCAN relaxation in a fixed cell, 5 runs (cell with vacuum): from 31 s (42 atoms, 49 k-points, 6 steps) to 8.5 min (112 atoms, 15 k-points, 10 steps) on 16 vCPUs, summing to 13 min.", "r²SCAN single point, 7 runs: from 13 s (42 atoms, 100 k-points, cell with vacuum) to 4.8 min (112 atoms, 35 k-points, cell with vacuum) on 16 vCPUs, summing to 12 min.", "r²SCAN single point, 2 runs (14 atoms): 2.2 min (1,400 k-points) and 4.4 min (1,540 k-points) on 4 vCPUs (Intel Xeon).", "r²SCAN single point with band energies, 2 runs (cell with vacuum): 2.4 min (112 atoms, 35 k-points, bands at 14 k-points) and 2.6 min (56 atoms, 70 k-points, bands at 22 k-points) on 16 vCPUs.", "Together these used 13 vCPU-hours.", "These runs were for 5 cuts of its faces together."]}}